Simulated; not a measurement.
{"formula": "Fe2(SeO3)3", "space_group": "P6_3/m", "property": "relaxed structure and ground state", "method": {"name": "B3LYP", "program": "dft", "in_general": "The crystal is relaxed with density functional theory in a plane-wave PAW code, using B3LYP, a hybrid functional that was fitted to molecules, with a fifth of exact exchange, with spin. DFT starts from a learned potential's guess (PET-MAD or PET-OMat) where that lies near the starting structure, and from the starting structure too where the guess goes far. A few collinear magnetic orders are tried wherever a moment survives, and the relaxation keeps the starting symmetry unless such an order lowers it. All this is at 0 K, for perfectly ordered crystals, without zero-point energy, spin–orbit coupling, a Hubbard U or long-range dispersion forces. Here r²SCAN relaxes each crystal first and searches its magnetic orders. B3LYP then relaxes it again on a coarser k-mesh, and its energy is corrected to the usual mesh by the change that r²SCAN shows between the two. In HSE06, where we tested it, that leaves an error of about 2 meV per atom in an insulator, and up to 20 in a metal. Where both functionals give a crystal no moments and a gap of over 0.15 eV, and r²SCAN shows that the coarser mesh displaces its structure, that is corrected in the same way."}, "structure": {"cell": {"a": 8.174, "c": 7.465}, "sites": [["Fe", "4f", "1/3", "2/3", 0.0455], ["Se", "6h", 0.3147, 0.0338, 0.25], ["O", "6h", 0.1269, 0.5203, 0.25], ["O", "12i", 0.1719, 0.7436, 0.5716]], "relaxed_in": "B3LYP", "starting_structure": "a measured one from the Crystallography Open Database", "before_relaxation": {"space_group": "P6_3/m", "cell": {"a": 7.872, "c": 7.326}, "sites": [["Fe", "4f", "1/3", "2/3", 0.0461], ["Se", "6h", 0.3037, 0.0338, 0.25], ["O", "6h", 0.1197, 0.5204, 0.25], ["O", "12i", 0.1794, 0.7627, 0.5707]]}}, "values": {"volume_Å3_per_atom": 15.43, "density_g_per_cm3": 3.79, "formation_energy_eV_per_atom": -1.109, "band_gap_eV": 3.65, "least_direct_gap_eV": 3.68, "magnetic_order": "antiferromagnetic", "net_spin_moment_μB_per_formula_unit": 0.0, "largest_atomic_spin_moment_μB": 3.93}, "measured": ["Measured at an unlisted temperature: a = 7.872 Å and c = 7.326 Å (Kovrugin et al., The Journal of Physical Chemistry C, 2016; COD 1542288). The relaxed volume is 9.9% larger. In the measured cell, the relaxed fractional coordinates put every atom within 0.14 Å of its measured place."], "notes_on_the_results": {"notes": ["Relaxed Fe₂(SeO₃)₃: space group P6_3/m, 28 atoms in the primitive cell, 15.43 Å³ per atom, 3.79 g/cm³", "Neighbours: Fe has 6 O (3 at 1.93 and 3 at 2.14 Å) [FeO₆ octahedron, uneven bonds, angles 75 to 101°]. Se has 3 O (2 at 1.69 and 1 at 1.73 Å) [SeO₃ trigonal pyramid]. O1 has 1 Se at 1.73 Å and 2 Fe at 2.14 Å. O2 has 1 Se at 1.69 Å and 1 Fe at 1.93 Å (Se–O–Fe 147°). The shortest Fe–Fe distance is 3.05 Å.", "Formation energy: −1.109 eV per atom, from ferromagnetic bcc Fe (space group Im-3m), trigonal Se (space group P3_121) and O₂ molecules.", "Magnetism: antiferromagnetic, with no net moment. Spins are opposed in all of the Fe–Fe pairs at 3.05 Å and in all at 4.41 Å. The spins form alternating (111) layers, 1.8 Å apart. The moments within atomic spheres, whose radii are about 0.4 of each atom's shortest bond and so grow with it, are Fe ±3.93, O2 ±0.09 μB. r²SCAN searched the magnetic orders from 12 collinear starts, and its best with opposed spins was then relaxed in B3LYP, as were parallel spins. In B3LYP it lies 27 meV per Fe below them. In r²SCAN itself, the best order with opposed spins lies 40 meV per Fe below parallel spins.", "r²SCAN had relaxed the crystal to 14.32 Å³ per atom.", "Band gap (B3LYP): 3.65 eV, indirect, from a point near k = (0.27, 0.13, 0.11) to Γ. The least direct gap is 3.68 eV, at a point near k = (0.14, 0.08, 0.12). On this structure r²SCAN's gap is 1.96 eV, and its least direct gap is 1.99 eV. Here k is in the reciprocal axes of the conventional cell."]}, "run_times": {"this_calculation": ["The learned potential PET-OMat, first guess at the structure, which DFT may not use (28 atoms): 10 s on 4 vCPUs (AMD EPYC).", "r²SCAN single point, 18 runs: from 7 s (28 atoms, 3×3×3 k-mesh, light settings) to 98 s (28 atoms, 5×5×5 k-mesh, spin-polarised) on 4 vCPUs, summing to 12 min.", "r²SCAN single point, 3 runs (28 atoms, 5×5×5 k-mesh, spin-polarised): 9 to 14 s each on 16 vCPUs (AMD EPYC), summing to 37 s.", "r²SCAN relaxation, 2 runs (28 atoms, 3×3×3 k-mesh, spin-polarised): 14 s (7 steps) and 15 s (6 steps) on 16 vCPUs (Intel Xeon).", "B3LYP single point, 2 runs (28 atoms, 3×3×3 k-mesh, spin-polarised): 34 to 42 s each on 32 vCPUs (AMD EPYC).", "PBEsol+U single point, 2 runs (28 atoms, 2×2×2 k-mesh, spin-polarised): 9 to 11 s each on 4 vCPUs.", "B3LYP single point, 2 runs (28 atoms, 3×3×3 k-mesh, spin-polarised): 1.9 to 2.0 min each on 32 vCPUs (AMD EPYC).", "B3LYP relaxation, 2 runs (28 atoms, 3×3×3 k-mesh, spin-polarised): 2.2 min (7 steps) and 2.6 min (8 steps) on 32 vCPUs (AMD EPYC).", "r²SCAN single point with band energies, 3 runs (28 atoms, 5×5×5 k-mesh, spin-polarised): from 22 s (bands at 52 k-points) to 27 s (bands at 77 k-points) on 16 vCPUs (AMD EPYC), summing to 71 s.", "B3LYP single point with band energies (28 atoms, 3×3×3 k-mesh, bands at 3 k-points, spin-polarised): 2.9 min on 16 vCPUs (Intel Xeon).", "Together these used 7.5 vCPU-hours."]}}